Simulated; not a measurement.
{"formula": "Sc3Ru2RhGa3", "space_group": "P-62m", "property": "electric field gradients and quadrupole couplings", "method": {"name": "r²SCAN", "program": "dft", "known_error": "In our tests on 74 crystals, 83 quadrupole couplings of various elements lay typically 10% from the measured ones, and within 25% four times in five, though small ones can be far off."}, "notes": ["The gradients are for atoms at rest. Vzz is the tensor's principal value of largest size. A coupling is the size of eQVzz/h, for the isotope's tabulated quadrupole moment Q (Stone, IAEA, INDC(NDS)-0833, 2021)."], "caution": "Some of these results are doubtful; see the notes after them.", "structure": {"cell": {"a": 7.185, "c": 3.328}, "sites": [["Sc", "3f", 0.3916, 0, 0], ["Ru", "2d", "1/3", "2/3", 0.5], ["Rh", "1a", 0, 0, 0], ["Ga", "3g", 0.7237, 0, 0.5]], "relaxed_in": "r²SCAN", "starting_structure": "a calculated one from the Open Quantum Materials Database"}, "values": {"sites": {"Sc": {"Vzz_1e21_V_per_m2": 1.63, "asymmetry": 0.15, "isotope": "45Sc", "quadrupole_coupling_size_MHz": 8.66, "highest_NQR_line_MHz": 1.85}, "Ru": {"Vzz_1e21_V_per_m2": 5.25, "asymmetry": 0.0, "isotope": "101Ru", "quadrupole_coupling_size_MHz": 58.4, "highest_NQR_line_MHz": 17.5}, "Rh": {"Vzz_1e21_V_per_m2": 8.84, "asymmetry": 0.0}, "Ga": {"Vzz_1e21_V_per_m2": 5.41, "asymmetry": 0.13, "Vzz_axis": "along c", "isotope": "69Ga", "quadrupole_coupling_size_MHz": 22.4, "highest_NQR_line_MHz": 11.2}}}, "ground_state": {"method": "r²SCAN", "program": "dft", "energy_above_hull_meV_per_atom": 68, "magnetic_order": "none"}, "notes_on_the_results": {"notes": ["By Löwdin's projections, Ga's p orbital along the axis of Vzz holds 0.73 electrons, and the two across it 0.81 each on average. These counts move charge from anions to cations, so they compare only between sites with like neighbours, and to about 0.03 electron. In our tests an imbalance of under 0.2 electron followed the gradient poorly.", "At Sc, Ru and Rh, a coarser mesh of k-points may change the gradient by up to a quarter, or by 0.04 × 10²¹ V/m² where it is small."]}, "run_times": {"this_property": ["r²SCAN single point with electric field gradients (9 atoms, 3,600 k-points): 21 s on 16 vCPUs (AMD EPYC).", "r²SCAN single point with electric field gradients (9 atoms, 1,539 k-points): 40 s on 4 vCPUs (AMD EPYC).", "r²SCAN single point (9 atoms, 735 k-points): 30 s on 4 vCPUs (AMD EPYC).", "Together these used 10 vCPU-minutes."]}}